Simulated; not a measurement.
{"formula": "InO", "space_group": "I4/mmm", "property": "point defect", "of": {"defect": "interstitial H"}, "method": {"name": "HSE06 supercell at one k-point, with the atoms held where r²SCAN left them after a search in PBEsol, and corrected for its size", "program": "VASP 6.6.1, with our DFT code for the band gap and the permittivities, and pydefect 0.10.1 for the correction", "known_error": "Hydrogen's levels were 0.09 eV from measured ones on average in eight semiconductors."}, "notes": ["Charges from +1 to −1 were calculated, in a supercell of 48 atoms whose images lie 9.6 Å apart. There, at one mean-value k-point, away from Γ, VASP relaxed eleven defect structures with PBEsol, and then, with r²SCAN, the best at each charge that the defect held. A relaxation stops, often at its first step in the second functional, once it is predicted to gain under 4 meV more in the first or 8 meV in the second, and that gain is counted. One that runs out of steps may have up to 50 meV left. The size correction (after Kumagai and Oba) uses a static permittivity of 9.4 to 11.8 by axis.", "Only the nearest neighbours are listed, so longer bonds may be left out.", "A shallow level's depth isn't the hybrid's own, since the model takes its mass and permittivity from the study in r²SCAN.", "The remaining notes are on the crystal's structure and ground state.", "The gap of an oxide of Zn, Cd, In or tetravalent Sn in r²SCAN is often half the real one."], "caution": "Some of these results are doubtful; see the notes after them.", "structure": {"cell": {"a": 3.914, "c": 9.507}, "sites": [["In", "4e", 0, 0, 0.1458], ["O", "4d", 0, 0.5, 0.25]], "relaxed_in": "r²SCAN", "starting_structure": "a calculated one from the Alexandria database"}, "values": {"host_band_gap_eV": 1.64, "stable_charges": [1, 0], "transition_levels": [{"charges": "+1/0", "above_valence_band_eV": 1.61, "below_conduction_band_eV": 0.02, "kind": "shallow donor"}]}, "ground_state": {"method": "r²SCAN", "program": "our DFT code", "energy_above_hull_meV_per_atom": 0, "magnetic_order": "none"}, "notes_on_the_results": {"notes": ["VASP then ran HSE06 on two of the defect's structures and on the perfect cell, with the atoms held. Those are the states that were stable in r²SCAN or might become so, and the hybrid hasn't tested any other charge. The valence-band top is the perfect cell's highest level, moved by r²SCAN's step from its k-point to the true top, and the gap of 1.6 eV is HSE06's by our DFT code.", "As the Fermi level rises through the gap, the defect's charge goes from +1 to 0. (+1/0) is shallow: no deeper state of its electron was found, and a hydrogen-like model with a calculated band mass of 0.17 free-electron masses binds it by roughly 0.022 eV. No negative state was found to be stable in the gap.", "Counting from the valence-band top, the study from r²SCAN's energies, in the same gap, has (+1/0) shallow, about 0.022 eV from the conduction-band bottom by a hydrogen-like model.", "At a charge of +1, it has 1 O at 0.97 Å.", "In HSE06 some of the charge is in a band at a charge of 0, so that state is left out.", "These further numbers aren't settled. A state at a charge of 0 isn't counted, since some of the charge is in a band. If it is counted, then by HSE06's own states, at +1 and 0, (+1/0) lies 0.69 eV inside the conduction band. The energy of so spread an electron depends on the cell. At its one k-point, the perfect crystal's lowest empty level lies 1.08 eV above the conduction-band bottom, and the electron gains up to 0.15 eV by exchange with itself."]}, "run_times": {"this_property": ["Our DFT code, r²SCAN single point (4 atoms, 128 k-points): 2 s on 4 vCPUs (AMD EPYC 9R45).", "Our DFT code, HSE06 single point with band energies (4 atoms, 243 k-points, bands at 1 k-point): 8 s on 16 vCPUs (AMD EPYC 9R45).", "Our DFT code, r²SCAN single point with band energies (4 atoms, 243 k-points, bands at 4 k-points): 3 s on 4 vCPUs (Intel Xeon 6975P-C).", "Our DFT code, r²SCAN DFPT Γ-point phonons, permittivity and Born charges with their ground state (4 atoms, 288 k-points, further k-points of its own for the field's response): 31 s on 4 vCPUs (Intel Xeon 6975P-C).", "pydefect, finite-size charge corrections, 12 runs: 2 to 4 s each on 4 vCPUs (AMD EPYC), summing to 34 s.", "Its runs, timed or not, include those on the perfect crystal, and the semilocal search for the defect's structures."]}}